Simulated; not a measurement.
{"formula": "Ca11AlP9", "space_group": "Iba2", "property": "refractive index and optical absorption", "method": {"name": "r²SCAN by independent particles, moved to HSE06's gap, without excitons, local fields, phonons or spin–orbit coupling", "program": "dft", "known_error": "In our tests on 54 crystals with direct gaps over 1.2 eV, it missed the refractive index measured below the gap by 3% on average, while Abbe numbers were about a quarter too high, and absorption near the edge was often only half the measured."}, "notes": ["The onsets share the error of HSE06's gap. In our tests on 150 semiconductors to which it gave 1 to 4 eV, HSE06 missed the measured gap by 0.3 eV on average, and was up to about 1 eV too narrow in ionic ones.", "The remaining notes are on the crystal's structure and ground state.", "The gap in r²SCAN is typically 20 to 30% too narrow, by our tests."], "structure": {"cell": {"a": 10.83, "b": 11.634, "c": 15.239}, "sites": [["Ca", "4a", 0, 0, 0], ["Ca", "8c", 0.0794, 0.277, 0.0242], ["Ca", "8c", 0.0947, 0.2752, 0.3395], ["Ca", "8c", 0.1559, 0.1815, 0.6798], ["Ca", "8c", 0.182, 0.4479, 0.5543], ["Ca", "8c", 0.1851, 0.4472, 0.8118], ["Al", "4a", 0, 0, 0.2805], ["P", "4b", 0, 0.5, 0.4314], ["P", "8c", 0.0298, 0.4072, 0.1844], ["P", "8c", 0.1283, 0.1133, 0.1818], ["P", "8c", 0.1353, 0.1307, 0.8633], ["P", "8c", 0.1716, 0.1791, 0.5011]], "relaxed_in": "r²SCAN", "starting_structure": "a guess, made by putting other elements into another crystal's structure, and relaxing or resizing it with learned potentials"}, "values": {"refractive_index_at_long_wavelengths": 2.85, "electronic_permittivity": 8.14, "refractive_index_at_589_nm": 3.29, "refractive_index_at_589_nm_by_polarisation": {"along a": 3.24, "along b": 3.32, "along c": 3.32}, "birefringence_at_long_wavelengths": 0.07, "birefringence_at_589_nm": 0.082, "abbe_number": null, "onset_of_direct_absorption_at_1_per_μm_eV": 2.45, "onset_above_band_gap_eV": 0.24, "onset_of_direct_absorption_at_10_per_μm_eV": 2.62, "direct_absorption_at_589_nm_per_μm": 0, "efficiency_of_an_ideal_solar_cell_0.5_μm_thick_by_direct_absorption_percent": 12.3}, "ground_state": {"method": "r²SCAN", "program": "dft", "energy_above_hull_meV_per_atom": 0, "magnetic_order": "none"}, "notes_on_the_results": {"notes": ["Every transition is moved up by 0.42 eV, which makes the least direct gap 2.38 eV, as in HSE06. The band gap in HSE06 is 2.20 eV, and without phonons nothing is absorbed between the two.", "The transition across r²SCAN's least direct gap, at Γ, is weak: its Kane energy 2|p|²/m is 0.01 eV, as a mean over polarisations (0.03 along a, 0.00 along b and 0.00 along c). The first transition at that point whose mean Kane energy is 1 eV or more lies 0.12 eV higher.", "Some polarisation reaches 1 per μm at 2.42 eV, and at 2.52 eV all of them do, a spread of 0.10 eV. By axis, it is first reached at 2.46 eV along a, 2.52 eV along b and 2.42 eV along c.", "Up to 9 eV, the mean ε₂, smoothed by 0.1 eV, has a peak of 14 at 4.0 eV.", "The mean index rises by 0.7232 from 656 to 486 nm, for an Abbe number of 3.2, which doesn't count, since the crystal absorbs at or near those wavelengths.", "Sunlight (AM1.5G) offers 10.6 mA/cm² above the band gap of 2.20 eV, of which a film 500 nm thick on a mirror, with no reflection at its front, absorbs 7.0 by direct transitions. With only the radiative loss of a perfect absorber with that gap, a film's efficiency would be 12.3%."]}, "run_times": {"this_property": ["HSE06 single point with band energies (42 atoms, 2×2×2 k-mesh, bands at 2 k-points): 19 s on 32 vCPUs (AMD EPYC).", "r²SCAN single point with independent-particle optics (42 atoms, 3×3×3 k-mesh, 446 bands, k·p interpolation between the k-points): 1.8 min on 16 vCPUs (AMD EPYC).", "r²SCAN single point with independent-particle optics (42 atoms, 3×3×3 k-mesh, 1 k-point for the optics, 180 empty bands): 62 s on 16 vCPUs (Intel Xeon).", "Together these used 55 vCPU-minutes."]}}